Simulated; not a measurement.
{"formula": "PbBi2S4", "space_group": "Pnma", "property": "relaxed structure and ground state", "method": {"name": "MS2", "program": "VASP 6.6.1", "in_general": "The crystal is relaxed with density functional theory in VASP, a plane-wave PAW code, using MS2, a meta-GGA functional, with spin. DFT starts from a learned potential's guess (PET-MAD or PET-OMat) where that lies near the starting structure, and from the starting structure too where the guess goes far. A few collinear magnetic orders are tried wherever a moment survives, and the relaxation keeps the starting symmetry unless such an order lowers it. All this is at 0 K, for perfectly ordered crystals, without zero-point energy, spin–orbit coupling, a Hubbard U or long-range dispersion forces. VASP gives the energies, forces and stresses, and our own optimiser moves the atoms and the cell, with the stress corrected for the finite cutoff. In our tests, runs on one structure settled in states up to 0.17 eV per atom apart, and volumes were up to 8% too small.", "caveats": ["Spin–orbit coupling, which is left out, may narrow or close this gap. In our tests on 266 insulators with bismuth, pooled over methods from PBE and r²SCAN to hybrids and G₀W₀, it took 0.45 eV off the gap in the median, and up to 1.7."]}, "values": {"volume_Å3_per_atom": 24.94, "density_g_per_cm3": 7.17, "formation_energy_eV_per_atom": -0.422, "band_gap_eV": 1.19, "least_direct_gap_eV": 1.25, "magnetic_order": "none"}, "structure": {"cell": {"a": 11.793, "b": 4.064, "c": 14.568}, "sites": [["Pb", "4c", 0.2438, 0.25, 0.1536], ["Bi", "4c", 0.0686, 0.25, 0.8927], ["Bi", "4c", 0.0971, 0.25, 0.3993], ["S", "4c", 0.0148, 0.25, 0.2138], ["S", "4c", 0.0572, 0.25, 0.5904], ["S", "4c", 0.2645, 0.25, 0.8009], ["S", "4c", 0.3402, 0.25, 0.514]], "relaxed_in": "MS2", "starting_structure": "a measured one from the Crystallography Open Database", "before_relaxation": {"space_group": "Pnma", "cell": {"a": 11.802, "b": 4.076, "c": 14.569}, "sites": [["Pb", "4c", 0.2467, 0.25, 0.1526], ["Bi", "4c", 0.0681, 0.25, 0.8906], ["Bi", "4c", 0.1019, 0.25, 0.4053], ["S", "4c", 0.0174, 0.25, 0.2117], ["S", "4c", 0.0532, 0.25, 0.5931], ["S", "4c", 0.2587, 0.25, 0.7972], ["S", "4c", 0.3356, 0.25, 0.5161]]}}, "measured": ["Measured at an unlisted temperature: a = 11.802 Å, b = 4.076 Å and c = 14.569 Å (Olsen et al., Physics and Chemistry of Minerals, 2007; COD 9010916). The relaxed volume is 0.4% smaller. In the measured cell, the relaxed fractional coordinates put every atom within 0.11 Å of its measured place."], "notes_on_the_results": {"notes": ["Relaxed PbBi₂S₄: space group Pnma, 28 atoms in the primitive cell, 24.94 Å³ per atom, 7.17 g/cm³", "Neighbours: Pb has 7 S at 2.84 to 3.24 Å [1 more S at 3.74 Å]. Bi1 has 6 S at 2.67 to 3.02 Å [BiS₆ octahedron, uneven bonds, angles 86 to 96°]. Bi2 has 7 S at 2.73 to 3.32 Å. S1 has 3 Bi (2 at 2.74 and 1 at 2.87 Å) and 1 Pb at 2.84 Å. S2 has 3 Bi (2 at 2.73 and 1 at 2.82 Å) and 2 Pb at 3.24 Å. S3 has 3 Bi (1 at 2.67 and 2 at 2.97 Å) and 2 Pb at 2.96 Å. S4 has 4 Bi (2 at 2.90, 1 at 3.02 and 1 at 3.32 Å) and 2 Pb at 3.04 Å. The shortest Pb–Bi distance is 3.98 Å.", "DFT ends in this structure from the starting structure. From a learned potential's guess it ends with 24 of the 28 atoms over 0.15 Å from their places here, by up to 0.30 Å for Bi, in a cell that is strained by up to 3%. That is 6 meV higher for all 28 atoms together, though on another k-mesh.", "Formation energy: −0.422 eV per atom, from fcc Pb (space group Fm-3m), rhombohedral Bi (space group R-3m) and orthorhombic S₈ (space group Fddd).", "Magnetism: no moments survive from a start with parallel spins.", "Band gap (MS2): 1.19 eV, indirect, from a point near k = (0.17, 0.5, 0) to a point near k = (0.4, 0, 0). The least direct gap is 1.25 eV, at a point near k = (0.39, 0, 0). Spin–orbit coupling, which is left out, may narrow or close this gap. In our tests on 266 insulators with bismuth, pooled over methods from PBE and r²SCAN to hybrids and G₀W₀, it took 0.45 eV off the gap in the median, and up to 1.7. Here k is in the reciprocal axes of the conventional cell."]}, "run_times": {"this_calculation": ["The learned potential PET-MAD, first guess at the structure, which DFT may not use (28 atoms): 10 s on 4 vCPUs (AMD EPYC).", "VASP, MS2 single point, 2 runs (28 atoms, 8 k-points, spin-polarised, light settings): 25 to 26 min each on 4 vCPUs (AMD EPYC).", "VASP, MS2 single point, 2 runs (28 atoms, 32 k-points): 8.4 to 8.6 min each on 16 vCPUs (AMD EPYC).", "The learned potential PET-OMat, finite-difference Hessian to precondition DFT's relaxation, 3 runs (28 atoms): 13 to 18 s each on 4 vCPUs (AMD EPYC), summing to 46 s.", "VASP, MS2 relaxation, 3 runs (28 atoms): from 7.1 min (8 k-points, 3 steps) to 13 min (8 k-points, 4 steps) on 16 vCPUs, summing to 31 min.", "VASP, MS2 single point with band energies (28 atoms, 12 k-points, bands at 97 k-points): 42 min on 16 vCPUs (AMD EPYC).", "Together these used 27 vCPU-hours."]}}